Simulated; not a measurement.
{"formula": "Y6Ge2Te3S", "space_group": "C2/m", "property": "band gap", "method": {"name": "HSE06, without phonons or spin–orbit coupling, but for the values that name the coupling", "program": "dft", "known_error": "In our tests HSE06 closed several narrow gaps, of up to 0.3 eV, and an optical one of 0.75 eV. A zero can also be false where the real crystal has a lower symmetry."}, "notes": ["The calculation keeps the crystal's symmetry, so it could miss a gap that needs orbitals or charges to order, or atoms to pair."], "values": {"band_gap_eV": 0.0, "band_gap_with_spin_orbit_eV": 0.0}, "structure": {"cell": {"a": 18.503, "b": 4.177, "c": 8.514, "beta": 105.04}, "sites": [["Y", "4i", 0.1603, 0, 0.6007], ["Y", "4i", 0.173, 0, 0.0647], ["Y", "4i", 0.4917, 0, 0.269], ["Ge", "4i", 0.3344, 0, 0.1704], ["Te", "2a", 0, 0, 0], ["Te", "4i", 0.3349, 0, 0.6665], ["S", "2c", 0, 0, 0.5]], "relaxed_in": "r²SCAN+rVV10", "starting_structure": "a calculated one from the Alexandria database"}, "ground_state": {"method": "r²SCAN+rVV10", "program": "dft", "energy_above_hull_meV_per_atom": 15, "band_gap_eV": 0.0, "band_gap_with_spin_orbit_eV": 0.0, "magnetic_order": "none"}, "notes_on_the_results": {"notes": ["When HSE06 is made self-consistent with spin–orbit coupling, there is still no gap."]}, "run_times": {"this_property": ["HSE06 single point with band energies (12 atoms, 80 k-points, bands at 10 k-points): 34 s on 32 vCPUs (AMD EPYC).", "r²SCAN+SOC single point with band energies (12 atoms, 96 k-points, with a search for the band edges over many further k-points): 64 s on 16 vCPUs (AMD EPYC).", "HSE06+SOC single point with band energies (12 atoms, 80 k-points, bands at 4 k-points): 4.1 min on 32 vCPUs (AMD EPYC).", "r²SCAN single point (12 atoms, 36 k-points): 11 s on 4 vCPUs (AMD EPYC).", "r²SCAN single point (12 atoms, 288 k-points): 15 s on 16 vCPUs (AMD EPYC).", "r²SCAN single point with band energies (12 atoms, 160 k-points, bands at 225 k-points): 19 s on 16 vCPUs (AMD EPYC).", "Together these used 3.0 vCPU-hours."]}}